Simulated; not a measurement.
{"formula": "SrSn5Te7", "space_group": "Cmcm", "property": "Mössbauer parameters", "of": {"nucleus": "119Sn"}, "method": {"name": "r²SCAN+rVV10", "program": "dft", "known_error": "In our tests its isomer shifts missed 27 measured ones by 0.12 mm/s on average, and its splittings were typically a quarter off, and too large for tin(II)."}, "notes": ["The parameters are for atoms at rest. Velocities are for the γ ray of 23.87 keV. The splitting has the sign of eQVzz, for the excited level's tabulated quadrupole moment Q of −132 mb (Stone, IAEA, INDC(NDS)-0833, 2021). A site's number counts its element's sites in the structure's order.", "The isomer shift is against CaSnO₃ or SnO₂, from the density at the nucleus by a straight line that is fitted to the measured shifts of 27 sites. How well it ranks similar crystals hasn't been tested.", "Spin–orbit coupling is left out, which can move the gradients at and beside Sn and Te. In our tests it moved some heavy elements' by next to nothing, and Bi's in Bi₂Se₃ by over half."], "structure": {"cell": {"a": 4.417, "b": 14.53, "c": 26.315}, "sites": [["Sr", "4c", 0, 0.1999, 0.25], ["Sn", "4a", 0, 0, 0], ["Sn", "8f", 0, 0.2744, 0.5737], ["Sn", "8f", 0, 0.4545, 0.1479], ["Te", "4c", 0, 0.5351, 0.25], ["Te", "8f", 0, 0.0969, 0.1097], ["Te", "8f", 0, 0.1823, 0.675], ["Te", "8f", 0, 0.3638, 0.0361]], "relaxed_in": "r²SCAN+rVV10", "starting_structure": "a calculated one from the Alexandria database"}, "values": {"sites": {"Sn1": {"isomer_shift_mm_per_s": 3.25, "quadrupole_splitting_mm_per_s": -0.25, "Vzz_1e21_V_per_m2": 3.02, "asymmetry": 0.26, "Vzz_axis": "towards a neighbouring Te"}, "Sn2": {"isomer_shift_mm_per_s": 3.01, "quadrupole_splitting_mm_per_s": 0.26, "Vzz_1e21_V_per_m2": -3.14, "asymmetry": 0.14, "Vzz_axis": "towards a neighbouring Te"}, "Sn3": {"isomer_shift_mm_per_s": 3.19, "quadrupole_splitting_mm_per_s": 0.49, "Vzz_1e21_V_per_m2": -5.92, "asymmetry": 0.06, "Vzz_axis": "towards a neighbouring Te"}}, "mean_isomer_shift_mm_per_s": 3.13}, "ground_state": {"method": "r²SCAN+rVV10", "program": "dft", "energy_above_hull_meV_per_atom": 28, "magnetic_order": "none"}, "notes_on_the_results": {"notes": ["At Sn1, a coarser mesh of k-points changes the quadrupole splitting by 0.02 mm/s.", "By Löwdin's projections, Sn1's valence shell holds 1.82 s and 2.02 p electrons, of which the p orbital along the axis of Vzz holds 0.66 electrons, and the two across it 0.68 each on average; Sn2's valence shell holds 1.75 s and 2.09 p electrons, of which the p orbital along the axis of Vzz holds 0.71 electrons, and the two across it 0.69 each on average; Sn3's valence shell holds 1.78 s and 2.02 p electrons, of which the p orbital along the axis of Vzz holds 0.71 electrons, and the two across it 0.65 each on average. These counts move charge from anions to cations, so they compare only between sites with like neighbours, and to about 0.03 electron. In our tests an imbalance of under 0.2 electron followed the gradient poorly. In a few test crystals an s electron was worth about +3.6 mm/s of shift, and a p electron −0.4."]}, "run_times": {"this_property": ["r²SCAN+rVV10 single point with electric field gradients, 2 runs (26 atoms): 53 s (80 k-points) and 1.8 min (160 k-points) on 16 vCPUs (Intel Xeon).", "r²SCAN+rVV10 single point (26 atoms, 160 k-points): 1.9 min on 16 vCPUs (Intel Xeon).", "Together these used 73 vCPU-minutes."]}}